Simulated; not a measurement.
{"formula": "MnFe4SiB2", "space_group": "I4/mcm", "property": "phonon spectrum", "method": {"name": "harmonic phonons by finite displacements in r²SCAN", "program": "The DFT code for the forces and phonopy 4.13 for the interpolation, with our own scripts for the force constants and sums", "known_error": "In our tests on crystals that r²SCAN makes magnetic metals, the highest optical frequency at Γ, without any longitudinal shift, was typically 4% from the measured one and at worst 19% (12 crystals), but it gave a stable ferromagnet (hcp Co) a large imaginary mode in two programs."}, "notes": ["The force constants are from frozen waves at 4 distinct wavevectors, on a superlattice that is at least 11 Å across.", "The electrons are smeared by 0.15 eV, which weakens any anomaly that comes from the Fermi surface.", "The sums over the modes are given whether or not the crystal survives to each temperature, and leave out anharmonicity, thermal expansion, the electrons' part and the spins' part.", "The k-points can move a metal's low modes far: in our tests a denser mesh raised one by half in one metal, and made a large imaginary one real in another.", "An instability that the Fermi surface causes between the calculated wavevectors could be missed, as could a weak one to a uniform strain.", "The Debye temperature is that of a Debye spectrum with the same mean frequency, and can lie far from the usual one, which rests on the sound waves.", "The dispersion's lines are in the reciprocal axes of the conventional cell, and run from Γ up to the wave that doubles the primitive cell. A point with * is interpolated, which is least sure for the lowest branches, and can make a real mode imaginary.", "Wavevectors q are in the reciprocal axes of the conventional cell.", "The remaining notes are on the crystal's structure and ground state.", "r²SCAN puts the magnetic metals Cr, Fe and Co too low in energy beside many of their compounds, so one that has been made can seem unstable, most of all where that element is among its competing phases.", "r²SCAN can give a metal moments that are too large, or that the real one lacks, and can choose the wrong order."], "values": {"has_imaginary_modes": false, "highest_frequency_cm-1": 605, "optical_frequencies_at_gamma_cm-1": [154, 154, 163, 163, 195, 195, 200, 206, 207, 207, 208, 220, 223, 235, 235, 253, 253, 258, 258, 281, 283, 285, 285, 291, 300, 300, 328, 395, 405, 412, 412, 432, 432, 472, 472, 486, 501, 501, 519, 558, 565, 574, 574, 593, 593], "frequencies_at_zone_boundary_cm-1": {"q = (1/2, 0, 1/2)": [114, 114, 132, 132, 177, 177, 180, 180, 191, 191, 200, 200, 212, 212, 227, 227, 232, 232, 241, 241, 254, 254, 263, 263, 288, 288, 307, 307, 314, 314, 400, 400, 419, 419, 422, 422, 471, 471, 487, 487, 507, 507, 559, 559, 565, 565, 603, 603], "q = (0, 0, 1)": [124, 124, 153, 153, 159, 174, 174, 183, 183, 198, 201, 202, 213, 213, 218, 221, 236, 236, 237, 242, 246, 259, 263, 269, 279, 283, 283, 294, 327, 327, 394, 409, 409, 416, 428, 428, 462, 475, 475, 488, 488, 516, 554, 560, 570, 570, 596, 600], "q = (1/2, 1/2, 0)": [134, 139, 142, 146, 147, 164, 171, 184, 192, 194, 200, 203, 205, 206, 217, 223, 228, 232, 247, 259, 259, 260, 262, 280, 283, 286, 306, 312, 312, 318, 400, 403, 405, 413, 428, 431, 461, 462, 490, 496, 502, 506, 557, 563, 570, 571, 593, 599]}, "dispersion_cm-1": {"(ζ, 0, 0)": {"ζ = 0": [0, 0, 0, 154, 154, 163, 163, 195, 195, 200, 207, 207, 207, 208, 220, 223, 235, 235, 253, 253, 258, 258, 281, 283, 285, 285, 291, 300, 300, 328, 395, 405, 412, 412, 432, 432, 472, 472, 486, 501, 501, 519, 558, 565, 574, 574, 593, 593], "ζ = 1/2*": [117, 117, 125, 145, 169, 175, 183, 184, 186, 192, 198, 202, 205, 210, 218, 224, 230, 247, 248, 249, 251, 252, 259, 262, 281, 301, 305, 305, 309, 318, 397, 401, 418, 421, 421, 423, 470, 472, 485, 490, 504, 510, 557, 560, 564, 565, 601, 605], "ζ = 1": [124, 124, 153, 153, 159, 174, 174, 183, 183, 198, 201, 202, 213, 213, 218, 221, 236, 236, 237, 242, 246, 259, 263, 269, 279, 283, 283, 294, 327, 327, 394, 409, 409, 416, 428, 428, 462, 475, 475, 488, 488, 516, 554, 560, 570, 570, 596, 600]}, "(ζ, ζ, 0)": {"ζ = 0": [0, 0, 0, 154, 154, 163, 163, 195, 195, 200, 207, 207, 207, 208, 220, 223, 235, 235, 253, 253, 258, 258, 281, 283, 285, 285, 291, 300, 300, 328, 395, 405, 412, 412, 432, 432, 472, 472, 486, 501, 501, 519, 558, 565, 574, 574, 593, 593], "ζ = 1/4*": [85, 95, 138, 143, 156, 161, 171, 180, 196, 196, 199, 199, 206, 210, 222, 225, 235, 241, 241, 254, 254, 257, 259, 277, 286, 286, 302, 307, 316, 323, 398, 401, 415, 416, 422, 432, 467, 470, 488, 499, 502, 512, 557, 563, 564, 573, 595, 602], "ζ = 1/2": [134, 139, 142, 146, 147, 164, 171, 184, 192, 194, 200, 203, 205, 206, 217, 223, 228, 232, 247, 259, 259, 260, 262, 280, 283, 286, 306, 312, 312, 318, 400, 403, 405, 413, 428, 431, 461, 462, 490, 496, 502, 506, 557, 563, 570, 571, 593, 599]}, "(0, 0, ζ)": {"ζ = 0": [0, 0, 0, 154, 154, 163, 163, 195, 195, 200, 207, 207, 207, 208, 220, 223, 235, 235, 253, 253, 258, 258, 281, 283, 285, 285, 291, 300, 300, 328, 395, 405, 412, 412, 432, 432, 472, 472, 486, 501, 501, 519, 558, 565, 574, 574, 593, 593], "ζ = 1/2*": [75, 75, 106, 156, 156, 166, 166, 198, 198, 200, 204, 205, 205, 220, 223, 223, 223, 236, 239, 239, 248, 266, 269, 277, 284, 284, 293, 309, 316, 316, 394, 411, 411, 411, 430, 430, 473, 473, 474, 494, 494, 517, 556, 563, 572, 572, 594, 597], "ζ = 1": [124, 124, 153, 153, 159, 174, 174, 183, 183, 198, 201, 202, 213, 213, 218, 221, 236, 236, 237, 242, 246, 259, 263, 269, 279, 283, 283, 294, 327, 327, 394, 409, 409, 416, 428, 428, 462, 475, 475, 488, 488, 516, 554, 560, 570, 570, 596, 600]}}, "density_of_states": {"bin_width_cm-1": 40, "percent_of_modes": [0, 1, 2, 6, 13, 16, 12, 12, 1, 2, 11, 5, 8, 3, 8, 2]}, "mean_frequency_cm-1": 323, "mean_frequency_by_element_cm-1": {"Mn": 272, "Fe": 229, "Si": 366, "B": 515}, "debye_temperature_of_the_mean_frequency_K": 620, "widest_gap_cm-1": 66, "branch_groups": [{"branches": 30, "range_cm-1": [0, 328], "kinetic_energy_percent": {"Fe": 74, "Mn": 19}}, {"branches": 6, "range_cm-1": [394, 432], "kinetic_energy_percent": {"Si": 76, "Fe": 21}}, {"branches": 6, "range_cm-1": [461, 519], "kinetic_energy_percent": {"B": 93}}, {"branches": 4, "range_cm-1": [554, 574], "kinetic_energy_percent": {"B": 95}}, {"branches": 2, "range_cm-1": [593, 605], "kinetic_energy_percent": {"B": 96}}], "zero_point_energy_meV_per_atom": 60.1, "vibrational_free_energy_meV_per_atom": {"50 K": 60, "100 K": 59, "200 K": 51, "298 K": 35, "600 K": -51, "1000 K": -223}, "vibrational_entropy_J_per_K_mol_atoms": {"50 K": 0.5, "100 K": 3.6, "200 K": 11.9, "298 K": 19.2, "600 K": 34.7, "1000 K": 47.0}, "isochoric_heat_capacity_J_per_K_mol_atoms": {"50 K": 1.8, "100 K": 7.8, "200 K": 16.2, "298 K": 20.1, "600 K": 23.5, "1000 K": 24.4}, "isochoric_specific_heat_at_298_K_J_per_g_K": 0.49, "mean_on_site_force_constant_N_per_m": {"Mn": 261, "Fe": 194, "Si": 236, "B": 174}, "rms_displacement_along_one_axis_at_298_K_Å": {"Mn": 0.055, "Fe": 0.062, "Si": 0.06, "B": 0.068}, "rms_displacement_along_one_axis_at_0_K_Å": {"Mn": 0.036, "Fe": 0.038, "Si": 0.043, "B": 0.057}, "rms_displacement_by_axis_at_298_K_Å": {"Mn": {"c": 0.058, "perpendicular to c": 0.053}, "Fe": {"c": 0.062, "perpendicular to c": 0.062}, "Si": {"c": 0.058, "perpendicular to c": 0.061}, "B": {"c": 0.072, "perpendicular to c": 0.066}}}, "structure": {"cell": {"a": 5.557, "c": 10.23}, "sites": [["Mn", "4c", 0, 0, 0], ["Fe", "16l", 0.167, 0.667, 0.1393], ["Si", "4a", 0, 0, 0.25], ["B", "8h", 0.3805, 0.8805, 0]], "relaxed_in": "r²SCAN", "starting_structure": "a calculated one from the Materials Project"}, "ground_state": {"method": "r²SCAN", "program": "dft", "energy_above_hull_meV_per_atom": 31, "magnetic_order": "ferromagnetic"}, "notes_on_the_results": {"notes": ["The zone's boundary is listed only where a wave doubles the cell. The softest mode there has 74% of its kinetic energy on Fe and 16% on Mn.", "The forces are those of its calculated ferromagnetic order at 0 K."]}, "run_times": {"this_property": ["r²SCAN single point, 36 runs (spin-polarised): from 14 s (16 atoms, 600 k-points) to 8.8 min (32 atoms, 300 k-points) on 16 vCPUs, summing to 2.7 h.", "phonopy, phonon spectrum and thermal properties from given force constants (16 atoms): 2 s on 4 vCPUs (AMD EPYC).", "phonopy, phonon density of states from given force constants (16 atoms): 1 s on 4 vCPUs (AMD EPYC).", "phonopy, phonon dispersion from given force constants (16 atoms): 1 s on 4 vCPUs (AMD EPYC).", "Together these used 43 vCPU-hours."]}}